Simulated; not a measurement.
{"formula": "TiSn4O10", "space_group": "P-1", "property": "vacancy", "of": {"defect": "Ti vacancy", "charge": 0}, "method": {"name": "r²SCAN supercell, relaxed in a fixed cell", "program": "dft", "known_error": "In 25 pure metals the vacancy's energy was 0.3 eV from the measured one on average and up to 1.1 eV off, and five vacancies other than O's in compounds with a gap were 0.2 to 1.1 eV too low; no alloy or metallic compound was checked, and of magnetic compounds only two oxides, whose O vacancies were 0.3 and 0.9 eV too high."}, "notes": ["It is in a supercell of 120 atoms that repeats every 11.0 Å.", "In the compound the chemical potential of Ti is at most its element's, and wherever it is lower, the vacancy costs less by as much.", "Only the neutral defect was calculated, though in a crystal with a gap a charged one may cost less.", "The values leave out spin–orbit coupling.", "The remaining notes are on the crystal's structure and ground state.", "The gap in r²SCAN is typically 20 to 30% too narrow, by our tests."], "caution": "Some of these results are doubtful; see the notes after them.", "structure": {"cell": {"a": 4.732, "b": 5.679, "c": 13.373, "alpha": 78.88, "beta": 89.95, "gamma": 89.94}, "sites": [["Ti", "2i", 0, 0.3982, 0.8014], ["Sn", "1a", 0, 0, 0], ["Sn", "1e", 0.5, 0.5, 0], ["Sn", "2i", 0, 0.7963, 0.6016], ["Sn", "2i", 0.4977, 0.3003, 0.6025], ["Sn", "2i", 0.4998, 0.1015, 0.1995], ["O", "2i", 0.1895, 0.3236, 0.9343], ["O", "2i", 0.1914, 0.5253, 0.3325], ["O", "2i", 0.1911, 0.7026, 0.7435], ["O", "2i", 0.1907, 0.9063, 0.142], ["O", "2i", 0.1909, 0.1184, 0.5399], ["O", "2i", 0.2937, 0.2161, 0.7413], ["O", "2i", 0.2939, 0.4177, 0.1385], ["O", "2i", 0.3067, 0.6175, 0.5387], ["O", "2i", 0.3121, 0.0229, 0.3395], ["O", "2i", 0.3115, 0.8219, 0.9409]], "relaxed_in": "r²SCAN", "starting_structure": "a calculated one from the Materials Project"}, "values": {"formation_energy_with_its_atom_put_in_its_element_eV": 16.23, "element_as": "ω-Ti (space group P6/mmm, lower in r²SCAN than its usual form)", "change_of_net_moment_muB": 0.0}, "ground_state": {"method": "r²SCAN", "program": "dft", "energy_above_hull_meV_per_atom": 21, "magnetic_order": "none"}, "notes_on_the_results": {"notes": ["Those differ slightly, which adds to the error of any difference between the runs, and can by itself fail a check.", "With no atom moved, it would take 19.09 eV in a run without spin, and perhaps far less with spin. In the unrelaxed cell, electrons or holes crowd the bands, for which our own rough estimate has taken 0.16 eV off. Without such corrections, relaxing gains 3.02 eV.", "Relaxing moves the nearest atoms: 6 O by between 1.05 Å inwards and 0.20 Å outwards. That counts only the distance from the site, and the whole move is up to 1.90 Å. The distances that shorten by 0.4 Å or more, to under 3.6 Å, are 1 O–O from 3.00 to 1.41 Å, 1 O–O from 2.81 to 1.49 Å, 1 O–Sn from 4.82 to 3.08 Å, 1 O–Sn from 3.71 to 3.10 Å, 1 O–Sn from 4.70 to 3.19 Å, 1 O–O from 2.81 to 2.37 Å and 3 more, which may include new bonds.", "The crystal's gap in r²SCAN is 2.61 eV, and the vacancy leaves 4.0 electrons in it, about 0.5 eV above the valence band. Further filled levels lie up to about 0.1 eV above the valence band.", "A learned potential (PET-OMat) gave DFT its first guess. It also pushed the atoms around this vacancy to look for other minima, and the lowest that it reached in that way led DFT to the form that counts. Such a search can miss a still lower one. Ten further starting structures for DFT had a new bond or two between the vacancy's anions, or one anion moved into the empty site. Those gave no clearly lower form. Also relaxed: the same site from a starting structure with an anion in the empty site, 0.03 eV higher (its largest move is O's 1.89 Å, its shortest new contact is O–O at 1.40 Å and its highest filled level lies about 0.5 eV above the valence band); the same site from a starting structure with bonded anions, 0.33 eV higher (its largest move is O's 1.52 Å, its shortest new contact is O–O at 1.25 Å and its highest filled level lies about 0.4 eV above the valence band); the same site from a starting structure with bonded anions, 0.45 eV higher (its largest move is O's 1.69 Å, its shortest new contact is O–O at 1.41 Å and its highest filled level lies about 0.6 eV above the valence band); the same site from a starting structure with bonded anions, 0.60 eV higher; the same site from a starting structure with bonded anions, 0.68 eV higher; the same site from its first guess, 1.14 eV higher; the same site from a starting structure with bonded anions, 2.12 eV higher; the same site from a starting structure with bonded anions, 3.41 eV higher."]}, "run_times": {"this_property": ["The learned potential PET-OMat, relaxations of a supercell with a vacancy (119 atoms, 1 defect position): 2.3 min on 16 vCPUs (AMD EPYC).", "r²SCAN relaxation in a fixed cell, 17 runs (8 k-points): from 81 s (120 atoms, 6 steps) to 8.7 min (119 atoms, spin-polarised, 14 steps) on 16 vCPUs (AMD EPYC), summing to 54 min.", "r²SCAN single point, 33 runs: from 9 s (30 atoms, 32 k-points) to 3.8 min (119 atoms, 8 k-points, spin-polarised) on 16 vCPUs (AMD EPYC), summing to 57 min.", "r²SCAN single point (119 atoms, 8 k-points, spin-polarised): 6.1 min on 16 vCPUs (AMD EPYC).", "Together these used 32 vCPU-hours.", "Its runs, timed or not, include those on the perfect crystal, but not any shared ones behind its element's energy."]}}